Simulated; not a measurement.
{"formula": "K2BaPaTe4", "space_group": "P2/m", "property": "effective masses", "method": {"name": "r²SCAN+rVV10 without spin–orbit coupling or phonons, as the bare bands' conductivity masses, averaged over each edge's carriers at 300 K", "program": "The DFT code and BoltzTraP2 26.3.1"}, "notes": ["A carrier's mass is the harmonic mean over directions.", "The distance to the next band is the least at one k-point, among the states within 0.1 eV of the edge.", "The moments are held in their order, which a real crystal may have lost at 300 K. Another order, even of nearly the same energy, can halve or double a heavy mass.", "Values are capped at 50 mₑ. A heavier mass is only rough, and the interpolation's noise can make it far too light.", "In reality an actinide's 5f bands are much changed by spin–orbit coupling and by correlation, which are left out, so the figures for any edge that is made of them are only a rough guide.", "The remaining notes are on the crystal's structure and ground state.", "Few compounds of Pa have been made, so a missing competing phase is likelier than usual.", "A partly filled 5f shell has several states in r²SCAN, and a calculation can end in one that is up to 0.1 eV per atom above the lowest, with another gap and another ranking of the magnetic orders.", "With moments on an open 5f shell, the gap in r²SCAN+rVV10 was typically one to two thirds of HSE06's in our tests, both without spin–orbit coupling, which may narrow them.", "With spin–orbit coupling a gap in r²SCAN+rVV10 is usually too narrow, so it needn't be nearer the real one than the gap without.", "r²SCAN+rVV10 can choose the wrong magnetic order, or give one to a crystal that really has none."], "caution": "Some of these results are doubtful; see the notes after them.", "values": {"electron_mass_mₑ": 14, "electron_masses_by_direction_mₑ": {"along b": 4.7, "at 11° from c": "over 50", "at 11° from the normal to the bc plane": "over 50"}, "electron_density_of_states_mass_mₑ": 14, "effective_density_of_conduction_states_at_300_K_per_cm3": 1.3e+21, "distance_to_the_next_conduction_band_of_its_spin_eV": 0.0, "hole_mass_mₑ": "over 50", "hole_masses_by_direction_mₑ": {"along b": 19, "at 8° from a": "over 50", "at 8° from the normal to the ab plane": "over 50"}, "hole_density_of_states_mass_mₑ": 14, "effective_density_of_valence_states_at_300_K_per_cm3": 1.3e+21, "distance_to_the_next_valence_band_of_its_spin_eV": 0.7}, "structure": {"cell": {"a": 8.351, "b": 4.716, "c": 8.477, "beta": 108.39}, "sites": [["K", "1a", 0, 0, 0], ["K", "1e", 0.5, 0.5, 0], ["Ba", "1f", 0, 0.5, 0.5], ["Pa", "1g", 0.5, 0, 0.5], ["Te", "2m", 0.2738, 0, 0.7242], ["Te", "2n", 0.2857, 0.5, 0.2845]], "relaxed_in": "r²SCAN+rVV10", "starting_structure": "a calculated one from the Alexandria database"}, "ground_state": {"method": "r²SCAN+rVV10", "program": "dft", "energy_above_hull_meV_per_atom": 29, "magnetic_order": "antiferromagnetic"}, "notes_on_the_results": {"notes": ["Electrons: 4.72 mₑ along b, 140 at 11° from c and 390 at 11° from the normal to the bc plane, with a harmonic mean of 13.5. Their density-of-states mass, with all bands and valleys, is 14.2 mₑ. At the edge's own wavevector, the next band of its spin lies 0.10 eV higher. Among the states within 0.1 eV of the edge, that vertical distance falls to zero.", "Holes: 19.3 mₑ along b, 3900 at 8° from a and 11000 at 8° from the normal to the ab plane, with a harmonic mean of 58. Their density-of-states mass, with all bands and valleys, is 13.6 mₑ. At the edge's own wavevector, the next band of its spin lies 1.18 eV lower. Among the states within 0.1 eV of the edge, that vertical distance falls to about 0.70 eV.", "The gap of these bands, 0.80 eV, is well under HSE06's, 2.03, so their edges may be other states than the real ones, or have other shapes.", "The magnetic cell is twice as large as the crystal's primitive cell. That folds the bands, so the next band can be the same one, brought from another wavevector.", "The remaining notes are on the crystal's structure and ground state.", "The ground state's moments on protactinium are the spins alone, without the orbital moments that spin–orbit coupling brings. The real moments on protactinium, and their order, may be quite different, or they may vanish."], "on_the_method": {"known_error": "We have no test on magnets or on bands as narrow as its electrons' and holes', whose masses depend strongly on the functional, and whose real carriers often hop as small polarons."}}, "run_times": {"this_property": ["r²SCAN+rVV10 single point with band energies, 6 runs (16 atoms, 70 k-points, spin-polarised): from 4.3 min (bands at 1 k-point) to 8.9 min (bands at 320 k-points) on 16 vCPUs (Intel Xeon), summing to 37 min.", "BoltzTraP2, band interpolation and Boltzmann transport (16 atoms, 10 bands, 184 irreducible k-points): 3 s on 4 vCPUs (Intel Xeon).", "Together these used 10 vCPU-hours."]}}